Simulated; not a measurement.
{"property": "capture of carriers at a defect's level", "host": "wurtzite AlN", "formula": "AlN", "space_group": "P6_3mc", "defect": "Ca on a site of Al next to Li on a site of Al", "symbol": "Ca_Al–Li_Al", "level": "(-1/-2)", "series": ["Capture at the levels of Ca_Al–Li_Al in wurtzite AlN", "Capture at the (-1/-2) level of Ca_Al in wurtzite AlN, alone and with a neighbouring defect", "Capture at the (-1/-2) level of Li_Al in wurtzite AlN, alone and with a neighbouring defect"], "method": "Every value is calculated by DFT, and not measured, in our plane-wave PAW DFT code. Each is under its method's name: the screened hybrid HSE06; DD-r²SCAN, which is r²SCAN with a share of 1/ε∞ = 0.236 of unscreened exact exchange; the middle-range hybrid HISS; or plain r²SCAN, whose gap is too narrow. The cell has 160 sites, on r²SCAN's lattice, with one mean-value k-point and smooth cutoffs centred on 480 eV (HSE06 and HISS) and 510 eV (DD-r²SCAN and r²SCAN). Each charge's start came from a search of many sites, shapes and spins in r²SCAN and HSE06, on an earlier build. HSE06 relaxed those starts. To find two states that a downhill path joins, one charge's structure is then given the other charge and relaxed. Each method relaxed both states at those spins, and followed each along the line through the minima, with closed shells kept unpolarised. Lower electronic states were searched for at both minima's structures, and not at the other points. The points take a looser SCF tolerance than the default, which moved a test's energy by under 0.2 meV. Where the carrier leaves its orbital on the defect, the difference of the two curves is extended as a straight line. Levels have Kumagai and Oba's correction (Phys. Rev. B 89, 195205), and count from that method's own band edges. The ions beyond the cell are added, as a second vibration that a point charge displaces, to the relaxation energies, Huang–Rhys factors, light, barriers and cross-sections. Cross-sections follow Alkauskas, Yan and Van de Walle (Phys. Rev. B 90, 075202), on each method's anharmonic curves. All take HSE06's electron–phonon coupling with the bands within 26 meV of the edge, uncorrected for the cell's charge, and a point charge's Sommerfeld factor at HSE06's harmonic mean mass. That analysis is by our own code. There is no spin–orbit coupling, dispersion term, vibrational entropy or narrowing of the gap by vibrations.", "lab_check": {"result": "This kind missed most of the marks that were set before it was compared with measurements. Only its levels passed. The figures are HSE06's, mostly for Si, Ge and GaN, and no gate oxide or silicon nitride was checked.", "levels": "Passed in HSE06 and DD-r²SCAN, and missed in the other two. 55 of 57 were found, and missed by 0.13 eV on average (10% of the gap), and by up to 0.67. DD-r²SCAN's missed by 0.13, HISS's by 0.18 and r²SCAN's by 0.28. Differences within a host missed by 0.14 eV, which is 90% of their mean size, though those over 0.2 eV had the right sign in 93% of pairs. The only three in oxides (Ga₂O₃ and ZnO) were all about 0.4 eV too shallow (34 to 71% of their depth). HSE06's gaps of GaN and AlN are 8% too narrow, and the other hybrids' 5 to 16% too wide. Oxides' gaps may be further off.", "relaxation_energies": "Missed. 20 were too large by 0.17 eV on average (53% of the measured mean), as an offset and not a factor, and the other hybrids' were larger still. In GaN about 0.07 eV of that comes from how the measured ones are defined. Changes within a host were good to 28%, and those over 0.1 eV had the right sign in 96% of pairs. Ten phonon energies were 37% too low, largely as they leave out the ions beyond the cell.", "light": "Missed. All 16 energies were too low, by 0.45 eV on average (17%; DD-r²SCAN's missed by 12% and HISS's by 11%) and by up to 1.3 in ZnO, though changes over 0.2 eV within a host all had the right sign. Ten widths in GaN were within 11% on average, but their order was unreliable.", "cross_sections": "Missed badly. 30 of 44 got a value. The 16 that release under three times their relaxation energy were off by a median factor of 10, and by up to 10⁵. The other 14 were off by a median factor of about 6,000, and by up to 10¹⁰ or more, nearly all too low, as were all 7 at attractive centres.", "barriers": "Missed. The cross-sections' own had a value for only 11, which missed by 0.02 eV on average, or as much as their size. Of the 16 classical barriers on the curves, 8 were under 0.1 eV, and the rest were 0.12 to 2.3 eV. So a high barrier or a small cross-section here doesn't show that the real capture is slow."}, "known_error": "A random sample, of 69 levels of 25 defects, was repeated in HSE06 in a cell about twice as large, at one k-point. In gaps over 2 eV the levels moved by 0.3% of the gap on average, the relaxation energies by 1.5% of their mean and the barriers by 5% of theirs. In narrower gaps those were 1.3%, 7% and 27%, the last mostly in a few cases. Cross-sections typically moved under twofold, but at worst by over 10⁵ (in Ge). By the later, fuller set of those repeats, about one in nine distances between the minima, and one in seven Huang–Rhys factors, moved by 10% or more. Searching 26 crossings in all coordinates changed their barriers by about 20% of their mean, and lowered 5 by over 0.1 eV. In a small cell, VASP's HSE06 repeated 172 sums of the two relaxation energies to 0.3% of their mean in the wider gaps, and to 0.5% in the narrower. In one more it ended in another electronic state, and was 55% higher. A barrier that rests on an extended curve is rough. Searching 61 defects again, with three times the random moves, found a lower state at 7 of their 183 stable charges (4%).", "definitions": "Q is the mass-weighted distance along the straight line from the higher charge's minimum (x = 0) to the lower's (x = 1). A charge's relaxation energy is its energy at the other's structure above its own minimum. Its phonon energy is from the cell's curvature along Q about that minimum, and its Huang–Rhys factor counts the phonons in its relaxation. A barrier on the curves is the least classical energy at which the two states meet, with the carrier at its band's edge. Tunnelling or a crossing off the line can make a real activation energy far lower, and a repulsive centre's field adds to it. Marcus's is (released − λ)²/4λ, for the mean relaxation energy λ, where the two are within twofold. A capture is inverted if it releases more than the final charge's relaxation energy. Light's energies are vertical ones, between the level and that band's edge. They're given where they lie in the gap and both charges keep the carrier on the defect, and don't show that it glows. A width is at half height, for a Gaussian. It takes one vibration along the line for all those in the cell, and so is narrower than they would give wherever soft and stiff ones both take part. A cross-section is for direct capture by many phonons alone, into one final structure, and is the coefficient over √(3kT/m), with the density-of-states mass. It leaves out capture through excited or hydrogen-like states, other vibrations, Auger capture and light, so a real one can be far larger. The carrier is taken to be in its band, though many oxides trap holes by themselves. A host's atom between the sites, with an empty site beside it, has sometimes just swung aside by about 1 Å, with its bonds whole. A small v is a vacancy.", "notes_with_values_in_HSE06_unless_they_name_another_method": ["Some of these results are doubtful; see the notes after them."], "band_gap_eV": {"HSE06": 5.59, "DD-r²SCAN": 6.65, "HISS": 6.62, "r²SCAN": 4.91}, "level_above_valence_band_eV": {"HSE06": 1.62, "DD-r²SCAN": 2.17, "HISS": 2.11, "r²SCAN": 1.14}, "distance_between_the_minima_u½Å": {"HSE06": 1.29, "DD-r²SCAN": 1.31, "HISS": 1.35, "r²SCAN": 1.12}, "longest_move_of_an_atom_Å": {"HSE06": 0.15, "DD-r²SCAN": 0.16, "HISS": 0.16, "r²SCAN": 0.13}, "part_of_each_relaxation_energy_from_ions_beyond_the_cell_eV": 0.2, "states": [{"charge": -1, "net_spin_μB": 2, "structure_in_HSE06": "One Li lies on a 4-fold site of Al, with 4 N at 1.91 to 2.25 Å. One Ca lies on a 4-fold site of Al, with 5 N at 2.18 to 2.80 Å. Those two atoms are 2.90 Å apart.", "relaxation_energy_eV": {"HSE06": 0.74, "DD-r²SCAN": 0.9, "HISS": 0.98, "r²SCAN": 0.44}, "phonon_energy_meV": {"HSE06": 55, "DD-r²SCAN": 58, "HISS": 59, "r²SCAN": 52}, "Huang_Rhys_factor": {"HSE06": 12.0, "DD-r²SCAN": 14.0, "HISS": 15.0, "r²SCAN": 6.3}}, {"charge": -2, "net_spin_μB": 1, "structure_in_HSE06": "One Li lies on a 4-fold site of Al, with 4 N at 1.98 to 2.07 Å. One Ca lies on a 4-fold site of Al, with 5 N at 2.16 to 2.78 Å. Those two atoms are 2.94 Å apart.", "relaxation_energy_eV": {"HSE06": 0.86, "DD-r²SCAN": 0.96, "HISS": 1.02, "r²SCAN": 0.68}, "phonon_energy_meV": {"HSE06": 61, "DD-r²SCAN": 64, "HISS": 64, "r²SCAN": 61}, "Huang_Rhys_factor": {"HSE06": 13.0, "DD-r²SCAN": 14.0, "HISS": 15.0, "r²SCAN": 9.8}}], "electron_capture": {"reaction": "Ca_Al–Li_Al(-1) + e⁻ → Ca_Al–Li_Al(-2)", "centre": "repulsive", "energy_released_eV": {"HSE06": 3.98, "DD-r²SCAN": 4.47, "HISS": 4.51, "r²SCAN": 3.77}, "barrier_rests_on_an_extended_curve_in": "HSE06, DD-r²SCAN, HISS and r²SCAN", "barrier_on_the_curves_eV": {"HSE06": "over 2.5", "DD-r²SCAN": "over 2.5", "HISS": "over 2.5", "r²SCAN": "over 2.5"}, "Marcus's_barrier_eV": {"HSE06": "over 2.5", "DD-r²SCAN": "over 2.5", "HISS": "over 2.5", "r²SCAN": "over 2.5"}, "emitted_light_eV": {"HSE06": 3.11, "DD-r²SCAN": 3.52, "HISS": 3.49, "r²SCAN": 3.08}, "its_width_at_0_K_eV": {"HSE06": 0.56, "DD-r²SCAN": 0.6, "HISS": 0.63, "r²SCAN": 0.52}, "absorbed_light_that_frees_the_carrier_eV": {"HSE06": 4.72, "DD-r²SCAN": 5.37, "HISS": 5.49, "r²SCAN": 4.2}, "doubts_on_the_cross_section": "In HSE06 the capture releases over three times its relaxation energy, where one vibration gives far too little, and other routes usually take over.", "direct_multiphonon_cross_section_at_300_K_cm²": {"HSE06": "under 1e-24", "DD-r²SCAN": "under 1e-24", "HISS": "under 1e-24", "r²SCAN": "under 1e-24"}, "in_HSE06": {"coupling_eV_per_u½Å": 0.0064, "coupling_taken_at": "Ca_Al–Li_Al(-1)", "Sommerfeld_factor_at_300_K": 0.0077}}, "hole_capture": {"reaction": "Ca_Al–Li_Al(-2) + h⁺ → Ca_Al–Li_Al(-1)", "centre": "attractive", "energy_released_eV": {"HSE06": 1.62, "DD-r²SCAN": 2.17, "HISS": 2.11, "r²SCAN": 1.14}, "barrier_rests_on_an_extended_curve_in": "HSE06, DD-r²SCAN and HISS", "barrier_on_the_curves_eV": {"HSE06": "0.2 to 0.5, by where the extension begins", "r²SCAN": "not found, as the level stops moving"}, "Marcus's_barrier_eV": {"HSE06": 0.21, "DD-r²SCAN": 0.42, "HISS": 0.3, "r²SCAN": 0.15}, "emitted_light_eV": {"HSE06": 0.87, "DD-r²SCAN": 1.28, "HISS": 1.13, "r²SCAN": 0.7}, "its_width_at_0_K_eV": {"DD-r²SCAN": 0.56, "HISS": 0.6, "r²SCAN": 0.37}, "absorbed_light_that_frees_the_carrier_eV": {"HSE06": 2.48, "DD-r²SCAN": 3.13, "HISS": 3.13, "r²SCAN": 1.82}, "doubts_on_the_cross_section": "An attractive centre often captures much faster through its hydrogen-like states.", "direct_multiphonon_cross_section_at_300_K_cm²": {"DD-r²SCAN": 9.7e-17, "HISS": 1.1e-15}, "its_range_among_the_hybrids_in_decades": 1.1, "in_HSE06": {"coupling_eV_per_u½Å": 0.057, "coupling_taken_at": "Ca_Al–Li_Al(-1)", "Sommerfeld_factor_at_300_K": 32.0}}, "agreement_between_methods": {"the_level_lies": {"in the gap's lower half": "HSE06, DD-r²SCAN, HISS and r²SCAN"}, "the_lower_barrier_on_the_curves_is": {"the hole's": "DD-r²SCAN and HISS"}, "the_electron's_capture_is": {"inverted": "HSE06, DD-r²SCAN, HISS and r²SCAN"}, "the_hole's_capture_is": {"inverted": "HSE06, DD-r²SCAN, HISS and r²SCAN"}, "range_of_λ_among_the_hybrids_as_percent_of_its_mean": 22}, "atoms_in_HSE06": {"orbital_that_takes_the_carrier": "By Löwdin's projections at x = 0.5 and one k-point, which can make like atoms differ, it has 62% on N6 (mostly p) and 6% on N3 (mostly p), and 3% on the half of the atoms that is furthest from the defect.", "bonds_and_near_distances_that_change_most_Å_from_-1_to_-2": ["N6–Li1 2.245 → 1.979", "N6–Al1 1.910 → 1.829", "N1–Li1 1.911 → 1.985", "N6–Al3 1.886 → 1.816", "N6–Al2 1.885 → 1.816", "N3–Li1 2.003 → 2.068"], "columns": "atom | place at x = 0, in Å from the defect's middle | move to x = 1, in Å | moments at x = 0 and 1, in μB | Bader charges likewise", "nearest_atoms": ["Li1 | -0.68 -0.47 -1.19 | -0.12 0.09 -0.01 | 0.03 0.01 | 0.86 0.86", "Ca1 | 0.68 0.47 1.19 | 0.03 0.02 -0.02 | 0.08 0.07 | 1.45 1.44", "N1 | -0.77 -2.31 -1.71 | 0.01 0.01 0.02 | 0.03 0.02 | -2.43 -2.43", "N2 | 0.91 0.61 -1.60 | 0.02 0.01 0.00 | 0.02 0.00 | -2.43 -2.44", "N3 | -1.18 -0.58 0.74 | 0.04 -0.01 0.08 | 0.71 0.68 | -1.71 -1.72", "N4 | 2.58 -0.50 0.74 | 0.01 -0.01 0.00 | 0.01 0.01 | -2.39 -2.39", "N5 | 0.79 2.62 0.74 | 0.00 0.02 -0.01 | 0.01 0.01 | -2.39 -2.39", "N6 | -2.53 0.66 -1.74 | 0.10 -0.06 0.05 | 0.68 0.02 | -1.80 -2.43", "N7 | 0.78 0.53 3.49 | 0.00 0.00 0.00 | 0.00 0.00 | -2.41 -2.41", "Al1 | -2.31 0.53 -3.63 | -0.01 0.00 0.12 | 0.03 0.00 | 2.48 2.48", "Al2 | -3.92 -0.40 -1.04 | 0.07 0.06 -0.04 | 0.03 0.00 | 2.48 2.48", "Al3 | -2.29 2.40 -1.04 | -0.02 -0.09 -0.04 | 0.03 0.00 | 2.48 2.48"]}, "curves_in_HSE06": {"columns": "x | Q in u½Å | the cell's energy in eV above its own minimum, of Ca_Al–Li_Al(-1) | of Ca_Al–Li_Al(-2). Brackets mark a point that the curve leaves out, as one charge's electrons are changing their state there or before it, and a dash one that wasn't obtained.", "points": ["-2.12 | -2.74 | 2.588 | –", "-1.54 | -1.99 | 1.391 | –", "-1.00 | -1.29 | 0.595 | (2.032)", "-0.48 | -0.62 | 0.140 | (1.299)", "0.00 | 0.00 | 0.000 | 0.664", "0.25 | 0.32 | 0.038 | 0.387", "0.50 | 0.65 | 0.151 | 0.177", "0.75 | 0.97 | 0.333 | 0.045", "1.00 | 1.29 | (0.545) | 0.000", "1.44 | 1.86 | (0.774) | 0.153", "1.87 | 2.41 | – | 0.619", "2.28 | 2.95 | – | 1.425", "2.69 | 3.47 | – | 2.636"]}, "host_crystal": {"primitive_cell_Å": ["3.1071 0.0000 0.0000", "-1.5536 2.6908 0.0000", "0.0000 0.0000 4.9789"], "supercell_matrix": [[-4, 0, 0], [1, -2, 2], [2, 5, 0]], "nearest_image_Å": 12.4, "means_over_directions_in_r²SCAN": {"optical_permittivity": 4.24, "static_permittivity": 8.23, "mean_longitudinal_optical_phonon_meV": 113}, "masses_of_one_band_and_valley_in_HSE06": {"electron": {"density_of_states": 0.3, "harmonic_mean": 0.3}, "hole": {"density_of_states": 1.6, "harmonic_mean": 0.64}}}, "notes_on_the_results": {"notes_with_values_in_HSE06_unless_they_name_another_method": ["Ca_Al–Li_Al(-1) is never the lowest charge (a negative U), by at least 0.03 eV: 0 and -2 are equal at 1.65 eV from the valence band's edge.", "In HSE06 the range of the hole's barrier includes an extension from a point at which two orbitals seem to mix, which tends to be too high.", "In HSE06 the carrier changes its orbital on the defect between the minima. The curves keep to one orbital, so barriers beyond that change are less sure.", "In r²SCAN the level stops moving along the line before it reaches the valence band. An excited state, which an extended curve may follow, or other motions could still take it there, so this doesn't show that holes are captured slowly.", "In r²SCAN the carrier moves to other atoms on the way to the valence band, and the curves follow it. Its first orbital might still reach the band."]}, "run_times": ["HSE06 relaxation and search for lower electronic states in our DFT code, 3 runs (160 atoms): 22 to 34 s each on one H100.", "HSE06 in our DFT code: both charges' relaxations, the points of both curves, and the searches for lower electronic states (160 atoms): 149 s on one H100.", "HSE06 relaxation of the perfect supercell, and band edges in the primitive cell, in our DFT code (160 atoms): 16 s on one H200.", "HSE06 electron–phonon couplings with the band edges in our DFT code (160 atoms): 111 s on one H100.", "DD-r²SCAN in our DFT code: both charges' relaxations, the points of both curves, and the searches for lower electronic states (160 atoms): 207 s on one H100.", "DD-r²SCAN relaxation of the perfect supercell, and band edges in the primitive cell, in our DFT code (160 atoms): 17 s on one H200.", "HISS in our DFT code: both charges' relaxations, the points of both curves, and the searches for lower electronic states (160 atoms): 218 s on one H100.", "HISS relaxation of the perfect supercell, and band edges in the primitive cell, in our DFT code (160 atoms): 34 s on one H200.", "r²SCAN in our DFT code: both charges' relaxations, the points of both curves, and the searches for lower electronic states (160 atoms): 538 s on 32 vCPUs (Intel Xeon 6975P-C).", "r²SCAN relaxation of the perfect supercell, and band edges in the primitive cell, in our DFT code (160 atoms): 12 s on one H200."]}